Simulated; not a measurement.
{"formula": "MoAlP", "space_group": "I4mm", "property": "Bader charges", "method": {"name": "r²SCAN, with Bader's analysis of the density", "program": "our DFT code", "known_error": "In our tests on over 100 crystals, our DFT code's and VASP's mean charges of an element differed by 0.01 e in the median, and by about 0.3 e at most, in perchlorates, where our DFT code's match a calculation with all the electrons."}, "notes": ["A Bader charge is not an oxidation state: in a salt it's usually smaller, and in an alloy it also counts how the atoms share the space.", "Our own script averages the atoms' charges, and gives any maximum of the density on a bond between two like atoms of a non-metal or metalloid to those atoms.", "Electrons between the atoms, as in an electride, count as an atom's unless the density has a maximum there."], "values": {"mean_charges_e": {"Mo": -0.54, "Al": 1.75, "P": -1.2}, "mean_basin_volumes_Å3": {"Mo": 18.0, "Al": 6.6, "P": 17.0}}, "structure": {"cell": {"a": 3.181, "c": 8.21}, "sites": [["Mo", "2a", 0, 0, 0], ["Al", "2a", 0, 0, 0.3162], ["P", "2a", 0, 0, 0.6384]], "relaxed_in": "r²SCAN", "starting_structure": "a calculated one from the Alexandria database"}, "ground_state": {"method": "r²SCAN", "program": "our DFT code", "energy_above_hull_meV_per_atom": 84, "magnetic_order": "none"}, "run_times": {"this_property": ["Our DFT code, r²SCAN single point with Bader charges (3 atoms, 5,400 k-points): 27 s on 4 vCPUs (Intel Xeon)."]}}